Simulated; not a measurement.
{"series": "Reduction of M(VI) with only water's ligands, at a net charge of 0, to M(V), with no proton", "what_changes": "the element M", "about": "These values are gathered from the members' own records, and the series may have further members that aren't given here. A pair of members is compared in the methods that have both. The methods disagree on it if two put it in opposite orders, each by more than any stated margin, and it's otherwise too close to tell if one is within that margin. Signs are counted likewise. A percentage is null where the mean size is within the margin. Agreement between methods doesn't show that they're right.", "quantities": [{"quantity": "standard potential against the hydrogen electrode, in V, with 12 outer waters", "methods_and_checks": ["Single points in def2-TZVPD and SMD water, with any CCSD(T) in a local approximation (DLPNO) and near its basis limit, on B3LYP-D4's structures and vibrations of the lowest forms that a learned potential proposed, at 25 °C. Any CCSD(T) has ωB97M-V's outer waters. All methods share their arrangements, which scatter by about 6 kJ/mol a solute, so small differences between members may be chance. Against 76 potentials that were measured, or follow from measured constants, ωB97M-V's values with 12 outer waters were 0.20 V off on average (34% of their mean size), with a mean error of +0.12. The other methods' average misses were: PBE0-D3(BJ) 0.19, r²SCAN-D4 0.31, CCSD(T) 0.08 (on 12). Between like-charged cases that differ only in the ion or the ligand, the 104 changes were off by 35% of their measured mean size, and 96% of the 83 of 0.2 V or more had the right sign. Within one oxidation state, the 46 changes were off by 14% of their measured mean size, and 100% of the 35 of 0.2 V or more had the right sign. The check of ωB97M-V, whose marks were 0.3 V, 50% and 85%, was passed."], "members": [{"member": "Mo", "note": "[MoO₂(OH)₂(H₂O)] + e⁻ ⇌ [MoO(OH)₄]⁻.", "ωB97M-V": 0.14, "PBE0-D3(BJ)": 0.01, "r²SCAN-D4": -0.26}, {"member": "W", "note": "[WO₂(OH)₂(H₂O)₂] + e⁻ ⇌ [WO(OH)₄(H₂O)]⁻.", "ωB97M-V": -0.69, "PBE0-D3(BJ)": -0.76, "r²SCAN-D4": -1.03}], "agreement": {"margin": 0.05, "all methods": {"on_each_member's_sign": {"agree": 1, "disagree": 1}, "on_each_pair's_order": {"agree": 1, "disagree": 0}}, "PBE0-D3(BJ) against ωB97M-V": {"on_each_member's_sign": {"agree": 1, "disagree": 0, "too_close_to_tell": 1}, "on_each_pair's_order": {"agree": 1, "disagree": 0}, "mean_difference": -0.1, "mean_absolute_difference_as_percent_of_the_mean_size": 24.1, "mean_absolute_difference_in_changes_between_members_as_percent_of_their_mean_size": 7.2}, "r²SCAN-D4 against ωB97M-V": {"on_each_member's_sign": {"agree": 1, "disagree": 1}, "on_each_pair's_order": {"agree": 1, "disagree": 0}, "mean_difference": -0.37, "mean_absolute_difference_as_percent_of_the_mean_size": 89.2, "mean_absolute_difference_in_changes_between_members_as_percent_of_their_mean_size": 7.2}}}, {"quantity": "standard potential against the hydrogen electrode, in V, with no outer waters", "methods_and_checks": ["Single points in def2-TZVPD and SMD water, with any CCSD(T) in a local approximation (DLPNO) and near its basis limit, on B3LYP-D4's structures and vibrations of the lowest forms that a learned potential proposed, at 25 °C. Each species' form was chosen by ωB97M-V, allowing for outer waters, and so needn't be its lowest without them, or in another method. Against 76 potentials that were measured, or follow from measured constants, ωB97M-V's values with no outer waters were 0.47 V off on average (83% of their mean size), with a mean error of +0.43. The other methods' average misses were: PBE0-D3(BJ) 0.36, r²SCAN-D4 0.27, LC-ωPBE-D3(BJ) 0.44, CCSD(T) 0.29 (on 12). Between like-charged cases that differ only in the ion or the ligand, the 104 changes were off by 29% of their measured mean size, and 99% of the 83 of 0.2 V or more had the right sign. Within one oxidation state, the 46 changes were off by 18% of their measured mean size, and 100% of the 35 of 0.2 V or more had the right sign. The check of ωB97M-V, whose marks were 0.3 V, 50% and 85%, was missed."], "members": [{"member": "Mo", "note": "[MoO₂(OH)₂(H₂O)] + e⁻ ⇌ [MoO(OH)₄]⁻.", "ωB97M-V": 0.09, "PBE0-D3(BJ)": -0.18, "r²SCAN-D4": -0.45, "LC-ωPBE-D3(BJ)": 0.03}, {"member": "W", "note": "[WO₂(OH)₂(H₂O)₂] + e⁻ ⇌ [WO(OH)₄(H₂O)]⁻.", "ωB97M-V": -0.61, "PBE0-D3(BJ)": -0.86, "r²SCAN-D4": -1.08, "LC-ωPBE-D3(BJ)": -0.69}], "agreement": {"margin": 0.05, "all methods": {"on_each_member's_sign": {"agree": 1, "disagree": 1}, "on_each_pair's_order": {"agree": 1, "disagree": 0}}, "PBE0-D3(BJ) against ωB97M-V": {"on_each_member's_sign": {"agree": 1, "disagree": 1}, "on_each_pair's_order": {"agree": 1, "disagree": 0}, "mean_difference": -0.26, "mean_absolute_difference_as_percent_of_the_mean_size": 74.3, "mean_absolute_difference_in_changes_between_members_as_percent_of_their_mean_size": 2.9}, "r²SCAN-D4 against ωB97M-V": {"on_each_member's_sign": {"agree": 1, "disagree": 1}, "on_each_pair's_order": {"agree": 1, "disagree": 0}, "mean_difference": -0.505, "mean_absolute_difference_as_percent_of_the_mean_size": 144.3, "mean_absolute_difference_in_changes_between_members_as_percent_of_their_mean_size": 10.0}, "LC-ωPBE-D3(BJ) against ωB97M-V": {"on_each_member's_sign": {"agree": 1, "disagree": 0, "too_close_to_tell": 1}, "on_each_pair's_order": {"agree": 1, "disagree": 0}, "mean_difference": -0.07, "mean_absolute_difference_as_percent_of_the_mean_size": 20.0, "mean_absolute_difference_in_changes_between_members_as_percent_of_their_mean_size": 2.9}}}]}